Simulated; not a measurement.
{"formula": "WO3", "space_group": "P2_1/c", "property": "a calculation that gave no result", "of": {"calculation": "a search for hops corrected by DFT", "settings": {"ion": "O", "by": "vacancy", "directions": 3}}, "method": {"name": "a search for hops corrected by DFT, for the crystal as relaxed in r²SCAN", "program": "UPET 0.3.1, and the DFT code"}, "notes": ["The remaining notes are on the crystal's structure and ground state.", "The gap in r²SCAN is typically 20 to 30% too narrow, by our tests."], "structure": {"cell": {"a": 5.285, "b": 5.193, "c": 7.741, "beta": 91.37}, "sites": [["W", "4e", 0.2458, 0.2351, 0.2139], ["O", "4e", 0.0394, 0.5371, 0.2827], ["O", "4e", 0.2482, 0.1848, 0.4941], ["O", "4e", 0.4688, 0.5314, 0.7173]], "relaxed_in": "r²SCAN", "starting_structure": "a calculated one from the Materials Project"}, "ground_state": {"method": "r²SCAN", "program": "dft", "energy_above_hull_meV_per_atom": 0, "magnetic_order": "none"}, "notes_on_the_results": {"notes": ["No barrier is given for O by vacancies in all three directions, since DFT didn't settle the saddle in 10 steps from the learned potential's structure. The search ran in the learned potential PET-OMat, in a supercell of 64 atoms that repeats every 10.4 Å, with the crystal's lattice held. The vacancy is made by removing O²⁻, against a uniform background charge. As the potential relaxes it in this supercell, without DFT, the vacancy is lowest at O2. It is 0.69 eV higher at O1 and 0.70 eV higher at O3. In r²SCAN, O2 is the lowest, and O1 is 0.40 eV higher and O3 is 0.50 eV higher. Energies are counted from the vacancy's lowest form, and the potential's values, in the same supercell, are in brackets. Those come from structures that the potential relaxed and DFT didn't. The vacancy's hops calculated in r²SCAN are one from O2 to O1, of 2.77 Å, with its saddle at 0.57 eV (1.14); one from O2 to O1, of 2.74 Å, at 0.61 eV (1.18); one from O2 to O3, of 2.78 Å along ⟨212⟩, at 0.67 eV (1.11); one from O2 to O3, of 2.74 Å, at 0.69 eV (1.11); one from O1 to O1, of 2.68 Å, at 0.85 eV (1.43); one from O2 to O1, of 2.67 Å, at 1.26 eV (1.24); one from O2 to O1, of 2.71 Å along ⟨212⟩, at 1.39 eV (1.28); one from O2 to O3, of 2.71 Å, at 1.45 eV (1.30); one from O2 to O3, of 2.68 Å, at 1.47 eV (1.35). DFT's steps broke off before they had settled the saddle at 1.45 eV, so that energy is only the last step's, and is no result. The potential's own energies, on structures that it relaxed and DFT didn't, give 1.24 eV in this supercell. Taken as they stand, DFT's give a path in all three directions at 1.26 eV. That figure comes from a run that broke down, so it is no result. Within one search, any second potential only recalculates the energies, with no atom moved, and its figures aren't given here."]}, "run_times": {"this_calculation": ["The learned potential PET-MAD, relaxations and nudged elastic bands for a vacancy's hops (63 atoms, at least 7 paths, minima and saddles relaxed again with 319 atoms): 32 min on 16 vCPUs (AMD EPYC).", "The learned potential PET-OMat, relaxations and nudged elastic bands for a vacancy's hops (63 atoms, at least 11 paths, minima and saddles relaxed again with 319 atoms): 18 min on 16 vCPUs (AMD EPYC).", "The learned potential PET-OMat, finite-difference Hessian to precondition DFT's steps, 12 runs (63 atoms): 33 to 46 s each on 4 vCPUs, summing to 7.8 min.", "r²SCAN single point, 88 runs (63 atoms, 1 k-point, charged cell): 13 to 45 s each on 4 vCPUs, summing to 31 min.", "Together these used 16 vCPU-hours."]}}